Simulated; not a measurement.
{"formula": "C10H16O3", "space_group": "P2_1", "property": "orbital make-up of the electronic states", "method": {"name": "r²SCAN+rVV10, with Löwdin's projections of the states", "program": "our DFT code", "known_error": "In our tests on 61 crystals, our DFT code and VASP agreed within 0.05 eV on a centre and 1 point on a share nine times in ten, but another choice of orbitals often changes a share by 10 to 60% of itself, and typically moves a centre by 0.1 eV, or by 0.3 for an early metal's d and 0.7 for a metal's p."}, "notes": ["Our DFT code projects the states on free atoms' orbitals, made orthogonal by Löwdin's method, and our own script averages over energy, so counts and shares are approximate.", "A shell's centre is the mean energy of the middle 80% of its filled states, over all its element's atoms, and its marks are the means around their 10% and 90% points. Its count includes its share of the bonds, so a formally empty shell has one too.", "What a shell has below the lowest energy that is counted, as in the 2s bands of N, O and F, is left out, so its count can be short.", "Energies are from the valence-band top, and states are counted down to −12 eV. A shell may have gaps between its marks, so its centre is a mean and needn't be a level. Weight in a distant band can pull a mark far out, and the centre too.", "The shares of the highest filled and the lowest empty state are means over any states that are degenerate with them. Those within 0.3 eV can differ, since a flatter band nearby can outweigh that state.", "The rest of the states lies in shells that aren't named, such as most elements' outer s, or in no orbital, as between the atoms.", "The remaining notes are on the crystal's structure and ground state.", "In a crystal of molecules, the gap in r²SCAN+rVV10 was typically 35 to 45% narrower than by G₀W₀ in our tests."], "values": {"filled_shells": {"C 2p": {"electrons_per_atom": 2.8, "centre_eV": -4.58, "lower_mark_eV": -8.1, "upper_mark_eV": -2.0}, "H 1s": {"electrons_per_atom": 0.7, "centre_eV": -4.61, "lower_mark_eV": -9.0, "upper_mark_eV": -2.4}, "O 2p": {"electrons_per_atom": 4.5, "centre_eV": -3.57, "lower_mark_eV": -7.7, "upper_mark_eV": -0.4}}, "shares_within_0.3_eV_of_the_valence_band_top_percent": {"O 2p": 66, "C 2p": 27, "H 1s": 4, "the rest": 3}, "shares_within_0.3_eV_of_the_conduction_band_bottom_percent": {"C 2p": 53, "O 2p": 27, "H 1s": 15, "the rest": 5}, "shares_of_the_highest_filled_state_percent": {"O 2p": 64, "C 2p": 29, "H 1s": 4, "the rest": 3}, "shares_of_the_lowest_empty_state_percent": {"C 2p": 53, "O 2p": 27, "H 1s": 15, "the rest": 5}}, "structure": {"cell": {"a": 5.884, "b": 8.282, "c": 9.888, "beta": 90.63}, "sites": [["C", "2a", 0.0027, 0, 0.2384], ["C", "2a", 0.014, 0.951, 0.0917], ["C", "2a", 0.0654, 0.3078, 0.2503], ["C", "2a", 0.163, 0.1404, 0.2755], ["C", "2a", 0.2398, 0.5248, 0.7161], ["C", "2a", 0.236, 0.4425, 0.2771], ["C", "2a", 0.2277, 0.1014, 0.4216], ["C", "2a", 0.2266, 0.9198, 0.4219], ["C", "2a", 0.4316, 0.4529, 0.1802], ["C", "2a", 0.4181, 0.0987, 0.8037], ["H", "2a", 0.0443, 0.5516, 0.9714], ["H", "2a", 0.0986, 0.349, 0.9289], ["H", "2a", 0.0046, 0.3154, 0.1456], ["H", "2a", 0.082, 0.8261, 0.6853], ["H", "2a", 0.0979, 0.1435, 0.4926], ["H", "2a", 0.1538, 0.5615, 0.2774], ["H", "2a", 0.1875, 0.9204, 0.0631], ["H", "2a", 0.2475, 0.5614, 0.6103], ["H", "2a", 0.3191, 0.6195, 0.7772], ["H", "2a", 0.3366, 0.4138, 0.7303], ["H", "2a", 0.3135, 0.4322, 0.3784], ["H", "2a", 0.3141, 0.1259, 0.2134], ["H", "2a", 0.2439, 0.0696, 0.8307], ["H", "2a", 0.3913, 0.1486, 0.4556], ["H", "2a", 0.4793, 0.191, 0.8748], ["H", "2a", 0.4255, 0.1482, 0.7017], ["O", "2a", 0.0994, 0.8641, 0.3184], ["O", "2a", 0.3222, 0.8283, 0.4994], ["O", "2a", 0.4645, 0.3532, 0.0919]], "relaxed_in": "r²SCAN+rVV10", "starting_structure": "a measured one from the Crystallography Open Database"}, "ground_state": {"method": "r²SCAN+rVV10", "program": "our DFT code", "energy_above_hull_meV_per_atom": 114, "magnetic_order": "none"}, "notes_on_the_results": {"notes": ["The remaining notes are on the crystal's structure and ground state.", "Its volume ends 9% smaller than in the measured structure from which it began. The calculation leaves out thermal and zero-point expansion."]}, "run_times": {"this_property": ["Our DFT code, r²SCAN+rVV10 single point with density of states (58 atoms, 45 k-points, 420-point k-mesh for the density of states): 3.5 min on 16 vCPUs (Intel Xeon)."]}}